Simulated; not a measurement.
{"formula": "LaRh2As2", "space_group": "I4/mmm", "property": "electric field gradients and quadrupole couplings", "method": {"name": "r²SCAN", "program": "dft", "known_error": "In our tests on 74 crystals, 83 quadrupole couplings of various elements lay typically 10% from the measured ones, and within 25% four times in five, though small ones can be far off."}, "notes": ["The gradients are for atoms at rest. Vzz is the tensor's principal value of largest size. A coupling is the size of eQVzz/h, for the isotope's tabulated quadrupole moment Q (Stone, IAEA, INDC(NDS)-0833, 2021)."], "caution": "Some of these results are doubtful; see the notes after them.", "structure": {"cell": {"a": 4.05, "c": 11.646}, "sites": [["La", "2a", 0, 0, 0], ["Rh", "4d", 0, 0.5, 0.25], ["As", "4e", 0, 0, 0.3702]], "relaxed_in": "r²SCAN", "starting_structure": "a calculated one from the Alexandria database"}, "values": {"sites": {"La": {"Vzz_1e21_V_per_m2": -1.43, "asymmetry": 0.0, "isotope": "139La", "quadrupole_coupling_size_MHz": 7.12, "highest_NQR_line_MHz": 1.53}, "Rh": {"Vzz_1e21_V_per_m2": null}, "As": {"Vzz_1e21_V_per_m2": 3.18, "asymmetry": 0.0, "Vzz_axis": "along c", "isotope": "75As", "quadrupole_coupling_size_MHz": 23.9, "highest_NQR_line_MHz": 12.0}}}, "ground_state": {"method": "r²SCAN", "program": "dft", "energy_above_hull_meV_per_atom": 77, "magnetic_order": "none"}, "notes_on_the_results": {"notes": ["In 10²¹ V/m², Vzz comes out as +0.2 (asymmetry 0.00) at Rh. That isn't given as a value, since it changes much with the k-points.", "By Löwdin's projections, As's p orbital along the axis of Vzz holds 1.14 electrons, and the two across it 1.20 each on average. These counts move charge from anions to cations, so they compare only between sites with like neighbours, and to about 0.03 electron. In our tests an imbalance of under 0.2 electron followed the gradient poorly.", "At La, a coarser mesh of k-points may change the gradient by up to a quarter, or by 0.04 × 10²¹ V/m² where it is small.", "The remaining notes are on the crystal's structure and ground state.", "The crystal lies 77 meV per atom above another structure of this formula, one from the Materials Project in space group P4/nmm."]}, "run_times": {"this_property": ["r²SCAN single point with electric field gradients, 2 runs (5 atoms): 41 s (1,944 k-points) and 71 s (4,000 k-points) on 4 vCPUs (Intel Xeon).", "r²SCAN single point (5 atoms, 864 k-points): 26 s on 4 vCPUs (Intel Xeon).", "Together these used 9.2 vCPU-minutes."]}}